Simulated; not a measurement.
{"formula": "BiSnTe2", "space_group": "Cmcm", "property": "orbital make-up of the electronic states", "method": {"name": "r²SCAN+rVV10, with Löwdin's projections of the states", "program": "our DFT code", "known_error": "In our tests on 61 crystals, our DFT code and VASP agreed within 0.05 eV on a centre and 1 point on a share nine times in ten, but another choice of orbitals often changes a share by 10 to 60% of itself, and typically moves a centre by 0.1 eV, or by 0.3 for an early metal's d and 0.7 for a metal's p."}, "notes": ["Our DFT code projects the states on free atoms' orbitals, made orthogonal by Löwdin's method, and our own script averages over energy, so counts and shares are approximate.", "A shell's centre is the mean energy of the middle 80% of its filled states, over all its element's atoms, and its marks are the means around their 10% and 90% points. Its count includes its share of the bonds, so a formally empty shell has one too.", "Energies are from the Fermi level, and states are counted down to −17 eV. A shell may have gaps between its marks, so its centre is a mean and needn't be a level. Weight in a distant band can pull a mark far out, and the centre too.", "Densities of states are of both spins, and are converged to about 5%, except beside narrow peaks and in dips. Those at the Fermi level are averaged over about 0.1 eV, so beside a steep edge they take in its tail.", "The rest of the states lies in shells that aren't named, such as most elements' outer s, or in no orbital, as between the atoms.", "These states are calculated without spin–orbit coupling, which would split Bi 6p, Sn 5p and Te 5p."], "structure": {"cell": {"a": 4.575, "b": 25.304, "c": 4.399}, "sites": [["Bi", "4c", 0, 0.0559, 0.25], ["Sn", "4c", 0, 0.3119, 0.25], ["Te", "4c", 0, 0.1826, 0.25], ["Te", "4c", 0, 0.4318, 0.25]], "relaxed_in": "r²SCAN+rVV10", "starting_structure": "a calculated one from the Alexandria database"}, "values": {"filled_shells": {"Bi 6s": {"electrons_per_atom": 1.9, "centre_eV": -11.21, "lower_mark_eV": -13.2, "upper_mark_eV": -6.3}, "Bi 6p": {"electrons_per_atom": 2.8, "centre_eV": -3.28, "lower_mark_eV": null, "upper_mark_eV": -0.4}, "Sn 5s": {"electrons_per_atom": 1.9, "centre_eV": -6.43, "lower_mark_eV": -9.5, "upper_mark_eV": -1.2}, "Sn 5p": {"electrons_per_atom": 2.0, "centre_eV": null, "lower_mark_eV": null, "upper_mark_eV": -1.2}, "Te 5s": {"electrons_per_atom": 1.8, "centre_eV": -11.51, "lower_mark_eV": -12.9, "upper_mark_eV": -7.4}, "Te 5p": {"electrons_per_atom": 4.3, "centre_eV": -3.09, "lower_mark_eV": -6.2, "upper_mark_eV": -1.2}}, "states_at_the_fermi_level_per_eV_per_atom": 0.4, "mean_states_per_eV_per_atom_in_ranges_from_the_fermi_level": {"−1.5 to 0 eV": 0.39, "−0.3 to 0 eV": 0.43, "0 to 0.3 eV": 0.38, "0 to 1.5 eV": 0.49}, "shares_at_the_fermi_level_percent": {"Bi 6p": 45, "Te 5p": 32, "Sn 5p": 10, "Sn 5s": 5, "Te 5s": 4, "Bi 6s": 1, "the rest": 3}, "states_at_the_fermi_level_per_eV_per_atom_of_its_element": {"Bi 6s": 0.019, "Bi 6p": 0.72, "Sn 5s": 0.079, "Sn 5p": 0.16, "Te 5s": 0.034, "Te 5p": 0.26}}, "ground_state": {"method": "r²SCAN+rVV10", "program": "our DFT code", "energy_above_hull_meV_per_atom": 100, "magnetic_order": "none"}, "notes_on_the_results": {"notes": ["Part of Sn 5p lies far down, among the s bands, which pull its lower mark down to −10.7 eV, and can pull its centre too, which comes out at −3.88 eV, so neither is given as a value.", "Part of Bi 6p lies far down, among the s bands, which pull its lower mark down to −8.4 eV, so that isn't given as a value.", "Within 1.5 eV of the Fermi level the density of states, per eV and atom and averaged over about 0.1 eV, is highest (0.62) at +1.20 eV. Within 1.5 eV of the Fermi level it is lowest (0.28) at −0.90 eV."]}, "run_times": {"this_property": ["Our DFT code, r²SCAN+rVV10 single point with density of states (8 atoms, 8×8×8 k-mesh, 15×15×15 k-mesh for the density of states): 74 s on 16 vCPUs (Intel Xeon)."]}}